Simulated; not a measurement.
{"formula": "Pb2Ac2O7", "space_group": "Fd-3m", "property": "relaxed structure and formation energy", "method": {"name": "r²SCAN", "program": "dft", "known_error": "On oxides and halides in our tests, it missed measured formation enthalpies by 0.07 eV per atom and volumes by 1% on average."}, "notes": ["A learned potential took the relaxation's first steps, and DFT finished it. No distortion of lower symmetry was looked for, except any that an order of spins or orbitals brings, so the crystal may be unstable against one.", "The values with spin–orbit coupling rest on a further run, with no atom moved. All the others leave it out. In our tests on four compounds of Pb, formation energies lay 0.12 eV per atom below measured enthalpies on average without the coupling, and 0.03 below with it.", "The hull is built from a list of measured and predicted phases of these elements, in the same method. Most of those were relaxed by a learned potential and then loosely by DFT, which in a few left the potential's cell as it was.", "Without spin–orbit coupling, which lowers free atoms of Tl, Pb, Bi and Po, the cohesive energy is too high.", "A label such as O1 counts that element's sites, in the structure's order.", "The formation energy is relative to fcc Pb, fcc Ac and O₂ molecules.", "Our list of phases has no other structure of this formula, so none was compared.", "Actinium has no stable isotope, so this crystal is radioactive.", "The gap in r²SCAN is typically 20 to 30% too narrow, by our tests."], "structure": {"origin_choice": 2, "cell": {"a": 11.219}, "sites": [["Pb", "16c", 0, 0, 0], ["Ac", "16d", 0.5, 0.5, 0.5], ["O", "8b", 0.375, 0.375, 0.375], ["O", "48f", 0.3346, 0.125, 0.125]], "relaxed_in": "r²SCAN", "before_relaxation": {"source": "a calculated one from the Alexandria database", "space_group": "Fd-3m", "origin_choice": 2, "cell": {"a": 11.319}, "sites": [["Pb", "16c", 0, 0, 0], ["Ac", "16d", 0.5, 0.5, 0.5], ["O", "8b", 0.375, 0.375, 0.375], ["O", "48f", 0.3367, 0.125, 0.125]]}}, "values": {"formation_energy_eV_per_atom": -2.309, "energy_above_hull_meV_per_atom": 0, "cohesive_energy_eV_per_atom": 5.27, "band_gap_eV": 1.11, "gap_is_direct": true, "least_direct_gap_eV": 1.11, "density_g_per_cm3": 9.22, "volume_Å3_per_atom": 16.05, "magnetic_order": "none", "formation_energy_with_spin_orbit_eV_per_atom": -2.259, "band_gap_with_spin_orbit_eV": 1.09, "least_direct_gap_with_spin_orbit_eV": 1.09, "dimensions_of_bonding": 3, "is_polar": false, "nearest_neighbours_Å": {"Pb–O": 2.2, "Ac–O": 2.43}, "neighbours": {"Pb": "6 O at 2.20 Å [PbO₆ octahedron, angles 82 to 98°]", "Ac": "8 O (2 at 2.43 and 6 at 2.72 Å)", "O1": "4 Ac at 2.43 Å", "O2": "2 Pb at 2.20 Å (129° apart) and 2 Ac at 2.72 Å"}, "shortest_distances_of_other_pairs_Å": {"Pb–Pb": 3.97, "Pb–Ac": 3.97, "Ac–Ac": 3.97}, "lowest_mixture_of_other_formulas": [{"formula": "Ac2O2(O2)", "space_group": "C2/m", "share_of_atoms": 0.545, "formation_energy_eV_per_atom": -3.087, "structure_is_by_analogy": true}, {"formula": "Pb3O4", "space_group": "P4_2/mbc", "share_of_atoms": 0.318, "formation_energy_eV_per_atom": -1.166, "structure_is_from": "the Materials Project"}, {"formula": "PbO2", "space_group": "P4_2/mnm", "share_of_atoms": 0.136, "formation_energy_eV_per_atom": -0.964, "structure_is_from": "the Materials Project"}], "energy_above_that_mixture_meV_per_atom": -122}, "notes_on_the_results": {"notes": ["Through its 6 O, Pb shares edges with 6 Ac, and corners with 6 Pb (Pb–O–Pb 129°). Through its 8 O, Ac shares edges with 6 Pb and 6 Ac.", "The relaxed crystal is itself among the listed phases, one built by analogy with a form of Pb₂Y₂O₇.", "No moments survive from a start with parallel spins.", "The band gap is direct, at Γ."]}, "run_times": {"relaxation_and_ground_state": ["The learned potential PET-MAD, first guess at the structure, which DFT may not use (22 atoms): 13 s on 4 vCPUs (AMD EPYC).", "r²SCAN single point, 3 runs (22 atoms): from 10 s (16 k-points) to 47 s (3×3×3 k-mesh, spin-polarised) on 4 vCPUs (Intel Xeon), summing to 78 s.", "r²SCAN relaxation (22 atoms, 3×3×3 k-mesh, 5 steps): 68 s on 4 vCPUs (Intel Xeon).", "r²SCAN single point with band energies, 2 runs (22 atoms, 3×3×3 k-mesh): 20 s (bands at 2 k-points) and 25 s (bands at 20 k-points) on 4 vCPUs (Intel Xeon).", "r²SCAN+SOC single point with band energies (22 atoms, 16 k-points, bands at 7 k-points): 81 s on 16 vCPUs (Intel Xeon).", "Together these used 35 vCPU-minutes."]}}